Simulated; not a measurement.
{"formula": "La3ZnAlS7", "space_group": "P6_3", "property": "point defect", "of": {"defect": "Zr on La's site"}, "method": {"name": "r²SCAN supercell at one k-point, searched from several starting structures in PBEsol, corrected for its size, and set against HSE06's band edges", "program": "VASP 6.6.1, with our DFT code for the band edges and the permittivity, and pydefect 0.10.1 for the correction"}, "notes": ["Charges from +1 to −3 were calculated, in a supercell of 48 atoms whose images lie 10.3 Å apart. There, at one mean-value k-point, away from Γ, VASP relaxed 24 defect structures with PBEsol, and then, with r²SCAN, the best at each charge that the defect held. A relaxation stops, often at its first step in the second functional, once it is predicted to gain under 4 meV more in the first or 8 meV in the second, and that gain is counted. One that runs out of steps may have up to 50 meV left. The size correction (after Kumagai and Oba) uses a static permittivity of 14.9 to 16.4 by axis.", "Each charge's spin was chosen at a k-point that splits degenerate levels, and in PBEsol unless another came close there, so a higher one may be the true one. Only the nearest neighbours are listed, so longer bonds may be left out. HSE06 often makes so wide a gap too narrow, by a few tenths of an eV or, in the widest, by over 2 eV, so levels may lie further from one edge or both than is given, and one just inside the true gap may be missed. The edges' error also passes into the formation energies of charged states, and of those with a shallow or localised carrier.", "The remaining notes are on the crystal's structure and ground state.", "The gap in r²SCAN is typically 20 to 30% too narrow, by our tests."], "caution": "Some of these results are doubtful; see the notes after them.", "structure": {"cell": {"a": 10.277, "c": 6.118}, "sites": [["La", "6c", 0.1377, 0.3752, 0], ["Zn", "2a", 0, 0, 0.0635], ["Al", "2b", "1/3", "2/3", 0.4189], ["S", "2b", "1/3", "2/3", 0.7827], ["S", "6c", 0.0927, 0.2486, 0.5334], ["S", "6c", 0.1037, 0.5831, 0.2723]], "relaxed_in": "r²SCAN", "starting_structure": "a calculated one from the Materials Project"}, "values": {"host_band_gap_eV": 3.31, "stable_charges": [1, 0], "further_charges_may_be_stable": true, "transition_levels": [{"charges": "+1/0", "above_valence_band_eV": 2.3, "below_conduction_band_eV": 1.02}], "formation_energy_with_fermi_level_at_valence_band_top_eV": {"+1": -0.46, "0": 1.83}, "formation_energy_with_fermi_level_in_mid_gap_eV": 1.19, "growth_for_these_energies": {"favours_the_defect": "most", "chemical_potentials_from_elements_at_0_K_eV": {"Zr": -1.88, "La": -3.36}, "in_equilibrium_with": ["the phases into which the crystal would decompose, in its place", "solid La₂S₃ from the Materials Project", "solid ZnS from the Materials Project", "solid LaZn₁₃ from the Materials Project", "solid La₂ZrS₅ from the Materials Project"]}, "unpaired_electrons": {"+1": 0, "0": 1}, "capture_of_a_carrier": {"charge_before": 0, "captures": "hole", "zero_phonon_line_eV": 2.3, "relaxation_energy_eV": 0.39, "mean_phonon_energy_meV": 32, "huang_rhys_factor": 12.2, "classical_barrier_to_nonradiative_capture_eV": 2.31, "emission_peak_if_radiative_eV": 1.9, "emission_width_at_300_K_eV": 0.36}}, "ground_state": {"method": "r²SCAN", "program": "our DFT code", "energy_above_hull_meV_per_atom": 7, "magnetic_order": "none"}, "notes_on_the_results": {"notes": ["Aligned by the mean electrostatic potential, HSE06's valence-band top lies 0.37 eV below r²SCAN's, and its conduction-band bottom 0.20 eV above r²SCAN's, whose gap is 2.73 eV with the supercell's settings. Unless it is said below, a deep level stays put while those edges move, so its depth changes by that edge's shift.", "At a charge of +1, it has 7 S at 2.63 to 2.94 Å and 1 Zn at 3.36 Å, where La had 8 S at 2.87 to 3.46 Å and 1 Zn at 3.40 Å (of which 1 S is now 3.70 Å away). At a charge of 0, with one unpaired electron and 88% of the atoms' spin on one Zr, it has 7 S at 2.72 to 2.94 Å and 1 Zn at 3.41 Å, where La had 8 S at 2.87 to 3.46 Å and 1 Zn at 3.40 Å (of which 1 S is now 3.71 Å away). At a charge of −2, with one unpaired electron and 87% of the atoms' spin on one Zr, it has 7 S at 2.73 to 2.91 Å and 1 Zn at 3.41 Å, where La had 8 S at 2.87 to 3.46 Å and 1 Zn at 3.40 Å (of which 1 S is now 4.04 Å away). At a charge of −3, with two unpaired electrons and 69% of the atoms' spin on one Zr, it has 5 S at 2.58 to 2.86 Å and 2 Zn at 2.75 to 3.06 Å, where La had 8 S at 2.87 to 3.46 Å and 1 Zn at 3.40 Å (of which 3 S are now 4.07 to 4.25 Å away), and lies 1.4 Å off the site.", "These energies put the crystal 7 meV per atom above its competing phases of other formulas, which is within the functional's error, so it is taken as level with them, which narrows the chemical potentials' range or fixes them.", "At a charge of 0 the defect can capture a hole from the valence-band top, which frees 2.30 eV. The atoms then move, by 2.4 amu^½ Å in mass-weighted distance, and give 0.39 eV to phonons, so the emission peaks at 1.90 eV. Of that relaxation, 0.17 eV is the correction for the cell's size, mostly for the ions' polarisation beyond it. The motion and its forces are only those within the cell. By the forces that set off that motion, the phonons' mean energy is 32 meV, and so the Huang–Rhys factor is 12. That makes the band 0.26 eV wide at half its height in the cold, and 0.36 eV at 300 K. The two states' parabolas cross 2.3 eV up, which is the classical barrier to capture without light. Any error in HSE06's gap passes into these energies. Stiff modes rule the phonons' mean energy, so the Huang–Rhys factor is a lower bound. In our tests in GaN, this method's emission peaks were 0.15 to 0.9 eV too low.", "Where Zr has a partly filled d or f shell, its levels are less sure, since r²SCAN misplaces such a shell. Much of the conduction-band bottom lies on La, whose 4f levels r²SCAN misplaces, so the defect's levels are less sure than usual.", "At a charge of −2, but for the move of the conduction-band bottom to HSE06's, electrons are bound hardly more deeply than in the perfect crystal, if at all, and may lie on the host. So that charge isn't counted. Whether a charge more negative than 0 is stable isn't known, since that turns on an energy that this method can't give.", "These numbers aren't settled, and are only for information. With the Fermi level at the valence-band top, the formation energy came out at 4.87 eV at a charge of −1, 7.66 eV at −2 and 10.92 eV at −3. Counted from the valence-band top, the runs put the level (0/−2) at 2.91 eV and the level (−2/−3) at 3.26 eV.", "With the Fermi level less than 0.46 eV above the valence-band top its energy is below zero, so it would form until it had pushed the Fermi level back.", "The remaining notes are on the crystal's structure and ground state.", "The crystal's relaxation moved far from the starting structure."], "on_the_method": {"known_error": "Twenty donors' levels were 0.15 eV from measured ones on average, but the seven deeper than 0.1 eV were 0.4 off and the worst 1.4; formation energies were 0.5 eV off for Schottky and Frenkel pairs, nearly all in halides, and a like calculation of neutral oxygen vacancies was 0.8 eV off."}}, "run_times": {"this_property": ["Our DFT code, r²SCAN single point (24 atoms, 36 k-points): 20 s on 4 vCPUs (AMD EPYC).", "Our DFT code, HSE06 single point with band energies (24 atoms, 36 k-points, bands at 4 k-points): 4.5 min on 32 vCPUs (AMD EPYC).", "Our DFT code, r²SCAN single point with band energies (24 atoms, 45 k-points, bands at 4 k-points): 27 s on 4 vCPUs (AMD EPYC).", "Our DFT code, r²SCAN DFPT Γ-point phonons, permittivity and Born charges with their ground state (24 atoms, 45 k-points, further k-points of its own for the field's response): 2.3 min on 16 vCPUs (AMD EPYC).", "pydefect, finite-size charge corrections, 29 runs: 2 to 4 s each on 4 vCPUs (AMD EPYC), summing to 84 s.", "Its runs, timed or not, include those on the perfect crystal, and any on an element, but not those behind its hull of competing phases."]}}